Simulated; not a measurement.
{"formula": "Y2Ni4Al5", "space_group": "Fmmm", "property": "electric field gradients and quadrupole couplings", "method": {"name": "r²SCAN", "program": "our DFT code", "known_error": "In our tests on 74 crystals, 83 quadrupole couplings of various elements lay typically 10% from the measured ones, and within 25% four times in five, though small ones can be far off."}, "notes": ["The gradients are for atoms at rest. Vzz is the tensor's principal value of largest size. A coupling is the size of eQVzz/h, for the isotope's tabulated quadrupole moment Q (Stone, IAEA, INDC(NDS)-0833, 2021). A site's number counts its element's sites in the structure's order.", "The gradient at Ni is less sure than the known error says. In our repeats of gradients over 0.3 × 10²¹ V/m² that passed our other checks, our DFT code's and VASP's sizes differed by over a quarter at 17 of 48 sites of Ni and 12 of 44 of Ir, against 4% of all others."], "caution": "Some of these results are doubtful; see the notes after them.", "values": {"sites": {"Y": {"Vzz_1e21_V_per_m2": 8.47, "asymmetry": 0.06}, "Ni": {"Vzz_1e21_V_per_m2": 1.93, "asymmetry": 0.66, "isotope": "61Ni", "quadrupole_coupling_size_MHz": 7.54, "highest_NQR_line_MHz": 4.03}, "Al1": {"Vzz_1e21_V_per_m2": -2.86, "asymmetry": 0.79, "Vzz_axis": "along c", "isotope": "27Al", "quadrupole_coupling_size_MHz": 10.1, "highest_NQR_line_MHz": 2.77}, "Al2": {"Vzz_1e21_V_per_m2": 1.49, "asymmetry": 0.73, "Vzz_axis": "at 87° to its shortest bond (to Ni)", "isotope": "27Al", "quadrupole_coupling_size_MHz": 5.29, "highest_NQR_line_MHz": 1.46}, "Al3": {"Vzz_1e21_V_per_m2": 2.87, "asymmetry": 0.73, "Vzz_axis": "along b", "isotope": "27Al", "quadrupole_coupling_size_MHz": 10.2, "highest_NQR_line_MHz": 2.82}}}, "structure": {"cell": {"a": 5.238, "b": 9.01, "c": 15.148}, "sites": [["Y", "8i", 0, 0, 0.3675], ["Ni", "16m", 0, 0.1573, 0.1297], ["Al", "4a", 0, 0, 0], ["Al", "8e", 0.25, 0.25, 0], ["Al", "8f", 0.25, 0.25, 0.25]], "relaxed_in": "r²SCAN", "starting_structure": "a guess, made by putting other elements into a known structure and scaling its cell"}, "ground_state": {"method": "r²SCAN", "program": "our DFT code", "energy_above_hull_meV_per_atom": 84, "magnetic_order": "none"}, "notes_on_the_results": {"notes": ["By Löwdin's projections, Al1's p orbital along the axis of Vzz holds 1.03 electrons, and the two across it 0.78 each on average; Al2's p orbital along the axis of Vzz holds 0.81 electrons, and the two across it 0.83 each on average; Al3's p orbital along the axis of Vzz holds 0.80 electrons, and the two across it 0.85 each on average. These counts move charge from anions to cations, so they compare only between sites with like neighbours, and to about 0.03 electron. In our tests such counts followed large changes of a gradient, but not always those of about 10%.", "At Y and Ni, a coarser mesh of k-points may change the gradient by up to a quarter, or by 0.04 × 10²¹ V/m² where it is small."]}, "run_times": {"this_property": ["Our DFT code, r²SCAN single point with electric field gradients (11 atoms, 1,080 k-points): 15 s on 16 vCPUs (AMD EPYC).", "Our DFT code, r²SCAN single point with electric field gradients (11 atoms, 480 k-points): 27 s on 4 vCPUs (AMD EPYC).", "Our DFT code, r²SCAN single point (11 atoms, 480 k-points): 37 s on 4 vCPUs (AMD EPYC).", "Together these used 8.3 vCPU-minutes."]}}